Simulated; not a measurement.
{"material": "amorphous SiO₂/largely crystalline HfO₂ with an oxide layer of 50% Hg and 50% Zr", "family": "dipole layers between amorphous silica and largely crystalline hafnia", "design": {"dopant": "Zr", "codopant": "Hg", "share": 50}, "added_cations_1e14_per_cm2": {"Hg": 3.63, "Zr": 3.63}, "method": "Learned potentials made this structure. NEP89 quenched the two films, and PET-MAD relaxed them, and then, with every mass set to 25 u, melted the middle of the stack at 5000 K, held it at 3200 K for 4.5 ps, cooled it to 1400 K in 9 ps and then to 100 K, and relaxed it. r²SCAN at 500 eV (PAW, Γ point, dipole correction) then relaxed it for up to 12 steps, towards 0.12 eV/Å. Atoms tagged 0 stayed where the potentials put them, and those tagged 2 moved as one body. The undoped stacks' and crystalline oxides' values were calculated beforehand in the DFT code, with the same PAW files. A threshold shift is the vacuum step of a blank, which is the same stack with a layer of HfO₂, less this stack's.", "check_against_measurements": "This method missed its check: for six elements, differences between mean shifts were 0.32 V off, where 0.25 was allowed and predicting no change gives 0.44. That supports a large change's direction, and not its size. The other quantities are unchecked. No measured shift was compared for Hg. No measured shift was compared for Zr.", "limits": "There is no silicon channel, gate metal or fixed charge, and the layer was put at the interface by hand. The potentials have no explicit long-range electrostatics. PET-MAD's energies favour large dipoles more than r²SCAN's do, so it probably exaggerates differences between layers. The slab's free faces can set its gap. The melt's height is fixed by an assumed volume for each oxide, which the added thickness mostly repeats.", "note": "This is one small glass. Its step scatters from glass to glass by 0.6 to 1.2 V, depending on the layer, so only the mean of many is a prediction. A state's shares are as the DFT code divides it among the atoms, and another division would give other shares.", "zero_of_the_shifts": "The blank only adds HfO₂ to HfO₂, which should shift nothing, yet its vacuum step lies 0.26 ± 0.05 V from that of the stack with no layer, for an unknown cause. So the zero of these shifts is unsure by about that much, and those from the blank were mostly more negative than the measured ones.", "r2SCAN": {"vacuum_step_hafnia_less_silica_eV": -1.901, "slab_gap_eV": 2.326, "highest_filled_state_shares": {"O": 0.84, "Si": 0.0, "Hf": 0.02, "Hg": 0.13, "Zr": 0.01}, "lowest_empty_state_shares": {"O": 0.5, "Si": 0.01, "Hf": 0.02, "Hg": 0.43, "Zr": 0.03}, "threshold_shift_V": -0.026, "largest_force_left_eV_per_angstrom": 1.003, "dopants": {"Hg": {"effective_coordination_number": 2.4, "oxygen_bond_angstrom": 2.118, "share_of_its_oxygens_on_Si": 0.2, "share_of_its_oxygens_on_Hf": 0.7}, "Zr": {"effective_coordination_number": 5.13, "oxygen_bond_angstrom": 2.076, "share_of_its_oxygens_on_Si": 0.17, "share_of_its_oxygens_on_Hf": 0.72}}, "Si_O_Si_bridges": 45, "oxygens_on_one_Si": 6, "O_O_bonds": 0}, "structure_from_the_learned_potentials": {"cell_angstrom": [10.5, 10.5, 29.0], "elements": "O O O O Si O O Si Si Si O O Si O O O O Si Si O O O O O Si Si O Si O O O O O Si Si Si O Si Si Si Si O O O O O O Si O O O O O O O O O O Si Si Si O O Si O O Si O O O Si O O O O O Hf O O Hf O O O O Hf O O O O O O O Hf O Hf O Hf O O Hf O O Hf Hf Hf Hf O Hf Hf O O Hf O O Hf O O O O O O Hf Hf O Hf O O O O O Hf Hf Hf O O Hf O Hf O O Hf O O O O Hg Hg O Hg O Zr O O O O O O O Zr Zr O Zr Hg O", "tags": "10110100000110001001000101100101011111111000110110010101111011101001000121111222212212211111221112221112111221121212212121112112121222221221122211111111111111111111", "positions_angstrom": [[2.057, 5.772, 10.355], [8.428, 9.501, 7.309], [1.405, 2.557, 9.332], [10.178, 6.917, 12.87], [6.46, 1.243, 5.832], [7.87, 6.786, 11.637], [7.334, 5.438, 5.549], [0.918, 10.482, 6.347], [5.293, 10.36, 8.077], [8.407, 6.592, 6.008], [3.147, 2.494, 5.916], [8.652, 1.885, 13.239], [7.798, 8.349, 11.187], [2.041, 4.934, 5.886], [6.105, 4.55, 7.799], [6.341, 0.931, 7.425], [5.286, 10.326, 9.652], [0.314, 2.493, 8.159], [7.405, 8.448, 8.004], [1.634, 10.482, 9.892], [0.814, 1.424, 7.069], [8.409, 8.034, 5.177], [5.873, 8.886, 7.616], [4.601, 5.29, 9.947], [0.693, 5.272, 6.753], [5.311, 10.137, 11.247], [5.532, 1.144, 11.808], [3.574, 0.929, 5.961], [9.287, 2.164, 8.552], [5.452, 2.839, 9.693], [3.861, 0.274, 7.436], [3.84, 9.678, 11.659], [2.281, 0.068, 5.449], [0.582, 9.513, 9.134], [10.428, 8.533, 12.742], [9.276, 5.96, 11.886], [10.288, 9.543, 13.993], [0.813, 6.41, 9.589], [9.158, 1.194, 9.884], [7.984, 3.349, 13.147], [3.101, 8.454, 12.433], [7.872, 6.982, 7.5], [10.147, 10.115, 5.398], [5.003, 0.852, 5.162], [9.196, 9.007, 11.729], [0.624, 8.017, 9.715], [0.218, 3.897, 7.418], [6.352, 2.245, 10.924], [2.554, 1.863, 11.548], [9.927, 5.966, 5.982], [1.153, 6.205, 7.981], [6.484, 9.132, 11.77], [7.592, 0.254, 5.172], [1.489, 8.658, 12.254], [3.555, 4.084, 7.926], [7.644, 1.382, 10.375], [3.716, 7.117, 11.755], [5.622, 0.897, 16.373], [1.399, 1.469, 10.553], [6.264, 4.364, 6.167], [3.482, 5.625, 11.107], [9.635, 10.225, 9.372], [10.011, 5.793, 10.406], [4.898, 4.13, 8.84], [10.304, 1.546, 11.008], [6.743, 2.852, 5.718], [3.355, 4.049, 6.3], [8.973, 4.572, 12.653], [0.94, 9.397, 7.551], [4.732, 4.597, 5.612], [8.635, 9.6, 5.7], [7.602, 8.442, 9.593], [4.557, 9.537, 22.022], [8.23, 3.083, 17.897], [8.234, 6.086, 18.158], [3.127, 9.682, 17.826], [1.793, 2.516, 15.949], [7.326, 0.791, 23.782], [2.028, 9.535, 21.816], [0.786, 2.537, 23.404], [7.326, 7.793, 23.794], [8.478, 0.989, 16.114], [7.326, 4.286, 23.788], [4.883, 4.291, 23.83], [1.46, 5.663, 16.384], [4.883, 7.785, 23.833], [4.562, 2.539, 22.017], [8.434, 7.76, 20.254], [3.373, 1.067, 20.072], [2.885, 5.572, 17.92], [5.437, 3.893, 16.613], [0.664, 4.169, 19.752], [6.031, 2.538, 23.411], [9.805, 9.537, 22.025], [9.705, 4.583, 18.334], [2.998, 0.754, 15.387], [4.23, 0.826, 18.207], [4.884, 0.79, 23.833], [7.277, 6.046, 21.833], [6.03, 9.537, 23.414], [6.005, 4.344, 19.902], [3.119, 7.531, 20.015], [7.276, 9.392, 19.768], [0.781, 6.038, 23.407], [7.291, 2.718, 19.717], [1.848, 2.451, 19.681], [8.12, 0.813, 20.06], [3.443, 7.787, 22.302], [6.026, 6.038, 23.414], [8.544, 4.345, 20.162], [9.956, 5.929, 16.149], [8.69, 7.789, 22.315], [0.404, 6.366, 18.429], [7.276, 9.539, 21.829], [1.921, 5.878, 19.688], [4.56, 6.04, 22.014], [10.138, 4.291, 23.835], [0.112, 9.041, 17.336], [2.079, 7.791, 23.78], [5.529, 9.876, 18.813], [9.806, 6.041, 22.021], [9.31, 7.543, 17.134], [4.462, 8.071, 18.593], [0.392, 1.266, 19.185], [3.446, 4.289, 22.299], [1.854, 7.477, 15.792], [2.981, 2.506, 17.873], [2.033, 2.54, 21.816], [5.918, 7.844, 20.059], [2.08, 4.284, 23.773], [2.992, 9.042, 15.843], [3.448, 0.788, 22.299], [8.694, 4.29, 22.314], [10.139, 0.789, 23.833], [9.809, 2.541, 22.021], [0.785, 9.535, 23.406], [0.582, 3.723, 17.105], [8.696, 0.789, 22.311], [2.079, 0.786, 23.77], [0.748, 2.299, 14.254], [6.994, 6.147, 19.739], [2.03, 6.044, 21.82], [10.137, 7.786, 23.838], [7.282, 2.543, 21.827], [5.71, 2.233, 18.613], [2.96, 1.238, 13.393], [4.536, 5.199, 13.949], [3.493, 4.529, 12.273], [6.663, 9.64, 16.028], [2.477, 4.324, 15.331], [9.816, 0.27, 17.798], [7.818, 7.931, 15.763], [6.838, 3.38, 11.956], [4.622, 8.139, 16.524], [5.405, 6.208, 18.322], [7.348, 3.54, 14.635], [3.223, 4.25, 20.138], [8.239, 9.323, 18.043], [9.85, 0.952, 14.55], [6.866, 2.55, 16.355], [3.547, 8.67, 13.95], [4.591, 4.327, 18.357], [6.332, 6.491, 15.19], [0.493, 0.984, 16.377]]}, "structure_after_r2SCAN": {"cell_angstrom": [10.5, 10.5, 29.0], "elements": "O O O O Si O O Si Si Si O O Si O O O O Si Si O O O O O Si Si O Si O O O O O Si Si Si O Si Si Si Si O O O O O O Si O O O O O O O O O O Si Si Si O O Si O O Si O O O Si O O O O O Hf O O Hf O O O O Hf O O O O O O O Hf O Hf O Hf O O Hf O O Hf Hf Hf Hf O Hf Hf O O Hf O O Hf O O O O O O Hf Hf O Hf O O O O O Hf Hf Hf O O Hf O Hf O O Hf O O O O Hg Hg O Hg O Zr O O O O O O O Zr Zr O Zr Hg O", "tags": "10110100000110001001000101100101011111111000110110010101111011101001000121111222212212211111221112221112111221121212212121112112121222221221122211111111111111111111", "positions_angstrom": [[2.071, 5.808, 10.387], [8.428, 9.501, 7.309], [1.383, 2.556, 9.358], [10.156, 6.905, 12.827], [6.46, 1.243, 5.832], [7.839, 6.786, 11.608], [7.334, 5.438, 5.549], [0.918, 10.482, 6.347], [5.293, 10.36, 8.077], [8.407, 6.592, 6.008], [3.147, 2.494, 5.916], [8.396, 1.934, 13.133], [7.755, 8.351, 11.178], [2.041, 4.934, 5.886], [6.105, 4.55, 7.799], [6.341, 0.931, 7.425], [5.335, 10.366, 9.647], [0.314, 2.493, 8.159], [7.405, 8.448, 8.004], [1.607, 10.474, 9.895], [0.814, 1.424, 7.069], [8.409, 8.034, 5.177], [5.873, 8.886, 7.616], [4.616, 5.313, 9.946], [0.693, 5.272, 6.753], [5.295, 10.155, 11.23], [5.513, 1.154, 11.82], [3.574, 0.929, 5.961], [9.287, 2.164, 8.552], [5.388, 2.808, 9.661], [3.861, 0.274, 7.436], [3.808, 9.664, 11.532], [2.281, 0.068, 5.449], [0.558, 9.51, 9.125], [10.384, 8.522, 12.71], [9.241, 5.958, 11.839], [10.216, 9.535, 13.968], [0.817, 6.408, 9.585], [9.131, 1.191, 9.871], [7.818, 3.433, 13.058], [3.063, 8.51, 12.382], [7.872, 6.982, 7.5], [10.147, 10.115, 5.398], [5.003, 0.852, 5.162], [9.147, 9.015, 11.726], [0.606, 8.013, 9.718], [0.218, 3.897, 7.418], [6.303, 2.246, 10.886], [2.509, 1.818, 11.588], [9.927, 5.966, 5.982], [1.153, 6.205, 7.981], [6.45, 9.138, 11.784], [7.592, 0.254, 5.172], [1.445, 8.673, 12.237], [3.555, 4.084, 7.926], [7.618, 1.41, 10.365], [3.704, 7.119, 11.855], [5.236, 0.922, 16.067], [1.362, 1.451, 10.56], [6.264, 4.364, 6.167], [3.514, 5.667, 11.11], [9.611, 10.218, 9.374], [10.012, 5.768, 10.389], [4.898, 4.13, 8.84], [10.267, 1.522, 11.023], [6.743, 2.852, 5.718], [3.355, 4.049, 6.3], [8.896, 4.587, 12.632], [0.94, 9.397, 7.551], [4.732, 4.597, 5.612], [8.635, 9.6, 5.7], [7.582, 8.456, 9.592], [4.145, 9.616, 21.772], [7.818, 3.137, 17.677], [7.748, 6.097, 17.906], [2.702, 9.707, 17.668], [1.318, 2.604, 15.791], [6.914, 0.87, 23.532], [1.616, 9.614, 21.566], [0.374, 2.616, 23.154], [6.914, 7.872, 23.544], [8.008, 1.067, 15.892], [6.913, 4.365, 23.538], [4.47, 4.37, 23.58], [0.988, 5.768, 16.103], [4.47, 7.864, 23.583], [4.149, 2.618, 21.767], [8.01, 7.825, 19.954], [3.004, 1.206, 19.749], [2.389, 5.646, 17.665], [4.989, 4.226, 16.096], [0.246, 4.259, 19.52], [5.619, 2.617, 23.161], [9.392, 9.616, 21.775], [9.269, 4.648, 18.158], [2.633, 0.83, 15.485], [3.781, 0.921, 17.834], [4.472, 0.869, 23.583], [6.865, 6.125, 21.583], [5.617, 9.616, 23.164], [5.531, 4.389, 19.686], [2.682, 7.604, 19.774], [6.834, 9.487, 19.52], [0.368, 6.117, 23.157], [6.826, 2.805, 19.463], [1.438, 2.528, 19.475], [7.694, 0.905, 19.73], [3.031, 7.866, 22.052], [5.613, 6.117, 23.164], [8.08, 4.383, 19.92], [9.548, 6.211, 15.869], [8.278, 7.868, 22.065], [-0.111, 6.478, 18.247], [6.863, 9.618, 21.579], [1.459, 5.99, 19.453], [4.148, 6.118, 21.764], [9.726, 4.37, 23.585], [-0.301, 9.171, 17.268], [1.667, 7.87, 23.53], [5.078, 10.067, 18.63], [9.394, 6.12, 21.771], [8.921, 7.658, 17.052], [4.027, 8.205, 18.426], [-0.032, 1.363, 19.023], [3.034, 4.368, 22.049], [1.514, 7.557, 15.519], [2.55, 2.666, 17.626], [1.62, 2.619, 21.566], [5.499, 7.936, 19.813], [1.667, 4.363, 23.523], [2.648, 9.09, 15.672], [3.036, 0.867, 22.049], [8.282, 4.369, 22.064], [9.727, 0.868, 23.583], [9.396, 2.62, 21.771], [0.372, 9.614, 23.156], [0.066, 3.88, 16.83], [8.284, 0.868, 22.061], [1.667, 0.864, 23.52], [0.523, 2.162, 14.01], [6.545, 6.222, 19.529], [1.618, 6.123, 21.57], [9.725, 7.865, 23.588], [6.869, 2.622, 21.577], [5.278, 2.476, 18.105], [2.795, 1.213, 13.443], [4.208, 4.632, 14.099], [3.579, 4.523, 12.236], [6.188, 9.597, 15.732], [1.975, 4.384, 15.089], [9.338, 0.377, 17.677], [7.319, 7.864, 15.574], [6.714, 3.469, 11.85], [4.241, 8.119, 16.406], [4.94, 6.243, 18.135], [7.126, 3.657, 14.527], [2.818, 4.36, 19.866], [7.754, 9.403, 17.765], [9.56, 0.922, 14.371], [6.59, 2.484, 16.116], [3.471, 8.892, 13.894], [4.092, 4.41, 18.18], [6.112, 6.211, 15.764], [-0.031, 1.163, 16.247]]}, "run_times": ["melt and quench of 2 cells with the learned potential PET-MAD, 64 runs (164 atoms): 2,432 to 6,068 s each on 4 vCPUs (AMD EPYC, Intel Xeon).", "r²SCAN relaxation, 117 runs (164 atoms): 139 to 2,108 s each on 16 vCPUs (AMD EPYC, Intel Xeon).", "HSE06 single point, 2 runs (164 atoms): 415 to 482 s each on 16 vCPUs (AMD EPYC)."]}